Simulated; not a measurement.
{"molecule": "n-C3F7OCH3", "what": "The cross section and rate for the ionisation of heptafluoropropyl methyl ether by electrons, with its polarisability, in the gas", "formula": "C4H3F7O", "smiles": "COC(F)(F)C(F)(F)C(F)(F)F", "about": "Each species is calculated as one molecule in vacuum, in its lowest form found. Molecules are chosen to fill series, and some have never been made.", "series": ["The ions of fluorinated ethers with three to five carbons, in the gas"], "method": {"structure": "The lowest form found of the neutral, a singlet, from starts that the learned potential OrbMol-v2 proposed. It was relaxed in ωB97X-D3(BJ), in PySCF.", "cross_section": "The binary-encounter-Bethe (BEB) model of Kim and Rudd (Phys. Rev. A 50, 3954), a formula with no fitted constant, on the binding and kinetic energies of Hartree–Fock orbitals from PySCF 2.15.1. Those are in def2-TZVP. The level with the largest share (96%) of the orbital that ωB97X-D3(BJ)'s ion lacks is moved to ωB97M-V's vertical ionisation energy, as is any that lies above that, and the others keep Hartree–Fock's energies, which are often too deep. The rates depend strongly on those levels, so they're rougher than the peak. It's the total over all the ions that a collision gives, but leaves out excitation followed by autoionisation. Orbitals of like energies are listed together.", "on_G₀W₀'s_levels": "The same sum, on ωB97X-D3(BJ)'s orbitals in that basis, with their binding energies from PySCF's G₀W₀ (density-fitted, by analytic continuation), and with no level moved. Each estimates a band of the photoelectron spectrum, without spin–orbit coupling, though beyond about 20 eV a real band often breaks up into satellites. Levels that DFT puts deeper than 40 eV only keep DFT's energies, and are marked so. A level's make-up is Löwdin's, in the free atoms' orbitals.", "dipole_and_polarisability": "ωB97M-V without its VV10 term, in PySCF, with all electrons in x2c-TZVPPall and diffuse functions. The polarisability is the electronic part alone, from the dipole in small static fields."}, "checks_against_measurements": ["On 13 measured peak cross sections of main-group molecules (etchants, CO2 and halides of Si, Ga, Ge and Sn), BEB on Hartree–Fock's levels is off by a mean of 1.54 Å² (20.6%), and it misses the limits that were set beforehand (20% in values, 50% in their differences, and 85% of those with the right sign). Its mean signed error is -9.8%, and its largest is 3.71 Å². Its differences between related molecules are 38% off, and 10 of the 11 that are clearly not zero have the right sign. On those 13, BEB on G₀W₀'s levels is off by 22.7%, and misses the limits too. On 7 more (alcohols, oxides of nitrogen and C2H2), which are too few to judge, the two are off by 12.5% and 20.6%, or 16.1% and 19.5% with a rough value for SiMe4.", "The rates, and the cross sections away from the peak, aren't checked.", "On 240 measured photoelectron bands up to 20 eV, of 50 small closed-shell molecules with no metal (matched in order), G₀W₀ is off by a mean of 0.24 eV (1.6%) and at most 1.0 eV, which passes the limit of 3% that was set beforehand. On 58 measured first bands of closed shells, many with heavy atoms, G₀W₀ is off by a mean of 0.15 eV (1.3%) and at most 0.5 eV, which passes the limit of 3% that was set beforehand. Radicals' aren't checked.", "On 16 measured polarisabilities (of hydrides, halides, three metallocenes and OsO4), ωB97M-V is off by a mean of 0.31 Å³ (3.6%), which passes the limit of 6% that was set beforehand, as do its trends. Its mean signed error is -2.2%, and its largest is 0.93 Å³. Its differences between related molecules are 11% off, and 23 of the 23 that are clearly not zero have the right sign."], "vertical_ionisation_energy_eV": {"ωB97M-V": 12.2, "PBE0-D3(BJ)": 11.96, "r²SCAN-D4": 11.48, "B2GP-PLYP-D3(BJ)": 12.35}, "Hartree–Fock_orbitals_[binding_eV,kinetic_eV,electrons]": [[14.1, 55.3, 2, "moved to the ionisation energy"], [14.9, 69.2, 2], [15.2, 54.1, 2], [16.8, 74.0, 2], [17.6, 61.0, 4], [18.2, 92.3, 6], [18.7, 89.4, 4], [19.1, 78.0, 4], [19.5, 85.4, 4], [20.1, 83.6, 6], [21.7, 71.2, 4], [22.5, 72.2, 4], [23.3, 72.5, 4], [23.7, 66.1, 2], [25.1, 71.0, 2], [26.2, 62.3, 2], [27.9, 60.6, 2], [30.2, 60.9, 2], [39.7, 73.1, 2], [44.9, 105.1, 8], [46.5, 94.2, 4], [47.8, 90.0, 2], [311.1, 436.2, 6], [314.1, 436.5, 2], [561.4, 794.3, 2], [717.2, 1013.4, 14]], "BEB_cross_section_Å²": {"15 eV": 0.172, "20 eV": 1.13, "30 eV": 5.09, "50 eV": 10.3, "70 eV": 12.6, "100 eV": 13.8, "200 eV": 12.9, "500 eV": 8.65, "1000 eV": 5.54}, "its_peak": {"eV": 118, "Å²": 14.0}, "BEB_rate_coefficient_for_Maxwellian_electrons_m³_per_s": {"kT = 2 eV": {"value": 3.2e-17, "with_the_methods'_highest_and_lowest_ionisation_energies": [3e-17, 4.3e-17]}, "kT = 3 eV": {"value": 4.7e-16, "with_the_methods'_highest_and_lowest_ionisation_energies": [4.6e-16, 5.5e-16]}, "kT = 5 eV": {"value": 5.6e-15, "with_the_methods'_highest_and_lowest_ionisation_energies": [5.5e-15, 5.9e-15]}, "kT = 10 eV": {"value": 4.9e-14, "with_the_methods'_highest_and_lowest_ionisation_energies": [4.9e-14, 5.1e-14]}}, "on_G₀W₀'s_levels": {"G₀W₀_levels_[binding_eV,kinetic_eV,electrons,make-up]": [[12.6, 62.7, 2, "64% O 2p"], [13.3, 80.0, 2, "57% F 2p, 25% C 2p"], [13.9, 60.3, 2, "40% O 2p, 21% C 2p"], [15.1, 83.4, 2, "75% F 2p"], [15.7, 93.0, 6, "95% F 2p"], [16.0, 81.2, 4, "78% F 2p"], [16.5, 83.5, 6, "86% F 2p"], [17.1, 66.2, 2, "60% F 2p"], [17.1, 79.4, 4, "81% F 2p"], [17.6, 77.8, 6, "84% F 2p"], [19.6, 70.8, 4, "56% F 2p"], [20.3, 72.3, 4, "64% F 2p, 20% C 2p"], [21.1, 73.2, 4, "67% F 2p"], [21.3, 65.8, 2, "54% F 2p, 31% C 2p"], [22.5, 74.8, 2, "55% F 2p"], [23.5, 65.9, 2, "33% F 2p, 23% C 2s"], [25.0, 60.7, 2, "31% C 2s, 20% F 2p"], [26.6, 61.3, 2, "33% C 2s, 23% C 2p"], [34.0, 74.8, 2, "56% O 2s, 22% C 2p"], [38.8, 105.5, 8, "82% F 2s"], [40.3, 87.9, 2, "67% F 2s, 24% C 2s", "DFT's"], [40.3, 92.6, 4, "69% F 2s"], [285.3, 435.8, 8, "99% C 1s", "DFT's"], [524.8, 793.8, 2, "100% O 1s", "DFT's"], [675.2, 1012.8, 14, "100% F 1s", "DFT's"]], "BEB_cross_section_Å²": {"15 eV": 0.227, "20 eV": 2.07, "30 eV": 7.05, "50 eV": 12.9, "70 eV": 15.4, "100 eV": 16.5, "200 eV": 15.1, "500 eV": 9.98, "1000 eV": 6.35}, "its_peak": {"eV": 112, "Å²": 16.6}, "BEB_rate_coefficient_for_Maxwellian_electrons_m³_per_s": {"kT = 2 eV": 4.8e-17, "kT = 3 eV": 7.4e-16, "kT = 5 eV": 8.3e-15, "kT = 10 eV": 6.7e-14}, "agreement": "Its first level, at 12.57 eV, is 3% above ωB97M-V's vertical ionisation energy. Its peak is 19% above that on Hartree–Fock's levels, and its rate at kT = 3 eV is 57% above theirs."}, "in_ωB97M-V": {"dipole_moment_D": 2.87, "mean_polarisability_Å³": 9.16}, "atoms_in_ωB97X-D3(BJ)_Å": "C 0.000 0.000 0.000; O -1.346 -0.306 -0.405; C -1.501 -0.699 -1.681; F -1.108 0.253 -2.569; F -0.767 -1.805 -1.977; C -2.998 -1.048 -1.931; F -3.150 -1.321 -3.244; F -3.311 -2.150 -1.219; C -4.023 0.065 -1.555; F -3.685 1.229 -2.120; F -4.093 0.229 -0.233; F -5.232 -0.293 -2.002; H -0.075 0.325 1.044; H 0.412 0.811 -0.617; H 0.635 -0.895 -0.071", "run_times": ["ωB97X-D3(BJ) relaxations of a neutral species, with its vibrations, and its single points in four functionals and with spin–orbit coupling, and its ions at that structure, its Hartree–Fock orbitals and its dipole in small fields, in PySCF (15 atoms): 763 s on 8 vCPUs (AMD EPYC).", "ωB97X-D3(BJ) single points of a neutral and its cation, with the neutral's Hartree–Fock orbitals and G0W0 levels, in PySCF (15 atoms): 134 s on 8 vCPUs (AMD EPYC)."]}